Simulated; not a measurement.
{"formula": "Na2BiAcF8", "space_group": "Pmmm", "property": "band gap", "method": {"name": "HSE06, without phonons or spin–orbit coupling, but for the values that name the coupling", "program": "dft", "known_error": "In our tests on 56 compounds of Tl, Pb or Bi, HSE06 without spin–orbit coupling missed the measured gap by 0.5 eV on average, and was usually too wide."}, "notes": ["The change that spin–orbit coupling makes to the gap is from HSE06 made self-consistent with it.", "In our tests on 16 gaps under 4 eV, HSE06 with the coupling was 0.2 eV narrower than measured on average, and it can be 1 eV narrower in an ionic crystal.", "Coordinates of k are in the reciprocal axes of the conventional cell."], "values": {"band_gap_eV": 6.18, "gap_type": "indirect", "valence_top_at": "zone-boundary point k = (0.5, 0.5, 0)", "conduction_bottom_at": "zone-boundary point k = (0, 0.5, 0.5)", "least_direct_gap_eV": 6.73, "least_direct_gap_at": "zone-boundary point k = (0, 0.5, 0.5)", "band_gap_with_spin_orbit_eV": 5.36, "least_direct_gap_with_spin_orbit_eV": 5.84}, "structure": {"cell": {"a": 4.044, "b": 5.599, "c": 8.048}, "sites": [["Na", "2q", 0, 0, 0.2356], ["Bi", "1f", 0.5, 0.5, 0], ["Ac", "1h", 0.5, 0.5, 0.5], ["F", "2m", 0, 0.2666, 0], ["F", "2n", 0, 0.2469, 0.5], ["F", "4v", 0.5, 0.2557, 0.238]], "relaxed_in": "r²SCAN", "starting_structure": "a calculated one from the Alexandria database"}, "ground_state": {"method": "r²SCAN", "program": "dft", "energy_above_hull_meV_per_atom": 44, "band_gap_eV": 5.28, "band_gap_with_spin_orbit_eV": 4.47, "magnetic_order": "none"}, "run_times": {"this_property": ["HSE06 single point with band energies, 2 runs (12 atoms): 11 s (32 k-points, bands at 1 k-point) and 13 s (24 k-points, bands at 2 k-points) on 16 vCPUs (Intel Xeon).", "HSE06+SOC single point with band energies (12 atoms, 24 k-points, bands at 2 k-points): 2.8 min on 32 vCPUs (Intel Xeon).", "Together these used 96 vCPU-minutes."]}}